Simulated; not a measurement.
{"formula": "Mn2TiV3(PO4)6", "space_group": "P1", "property": "electric field gradients and quadrupole couplings", "method": {"name": "r²SCAN+U (U = 1.7 eV on Mn, 1.4 eV on Ti and 1 eV on V)", "program": "dft", "known_error": "In our tests on 74 crystals, none a known magnet or with a U, 83 quadrupole couplings lay typically 10% from the measured ones, but small ones can be far off, and in four salts with nearly degenerate d orbitals Fe's Mössbauer splittings were mostly 1.6 to 3 times too large."}, "notes": ["The gradients are for atoms at rest. Vzz is the tensor's principal value of largest size. A coupling is the size of eQVzz/h, for the isotope's tabulated quadrupole moment Q (Stone, IAEA, INDC(NDS)-0833, 2021). A site's number counts its element's sites in the structure's order.", "The gradients are those of the magnetic state, whose order, uneven filling of the orbitals or slight distortion can give a site a gradient or an asymmetry that the structure's symmetry forbids. Where it makes a site's atoms differ, the largest is given. An NQR line leaves out the hyperfine field of that order, which would split it.", "The remaining notes are on the crystal's structure and ground state.", "In our tests on oxides, the gap in r²SCAN with a U missed measured ones by 0.5 eV on average, and was about as often too wide as too narrow.", "r²SCAN+U can choose the wrong magnetic order, or give one to a crystal that really has none.", "With a U, an order of the d orbitals can distort a crystal far more than it really does."], "caution": "Some of these results are doubtful; see the notes after them.", "values": {"sites": {"Mn1": {"Vzz_1e21_V_per_m2": -3.28, "asymmetry": 0.13, "isotope": "55Mn", "quadrupole_coupling_size_MHz": 26.2, "highest_NQR_line_MHz": 7.83}, "Mn2": {"Vzz_1e21_V_per_m2": -4.24, "asymmetry": 0.1, "isotope": "55Mn", "quadrupole_coupling_size_MHz": 33.8, "highest_NQR_line_MHz": 10.1}, "Ti": {"Vzz_1e21_V_per_m2": 0.7, "asymmetry": 0.67, "isotope": "49Ti", "quadrupole_coupling_size_MHz": 4.16, "highest_NQR_line_MHz": 0.849}, "V1": {"Vzz_1e21_V_per_m2": -6.97, "asymmetry": 0.96, "Vzz_axis": "at 86° to its shortest bond (to O)", "isotope": "51V", "quadrupole_coupling_size_MHz": 8.77, "highest_NQR_line_MHz": 1.69}, "V2": {"Vzz_1e21_V_per_m2": -10.5, "asymmetry": 0.24, "Vzz_axis": "at 59° to its shortest bond (to O)", "isotope": "51V", "quadrupole_coupling_size_MHz": 13.2, "highest_NQR_line_MHz": 2.81}, "V3": {"Vzz_1e21_V_per_m2": 7.03, "asymmetry": 0.99, "isotope": "51V", "quadrupole_coupling_size_MHz": 8.84, "highest_NQR_line_MHz": 1.7}, "P1": {"Vzz_1e21_V_per_m2": -2.41, "asymmetry": 0.48}, "P2": {"Vzz_1e21_V_per_m2": -2.44, "asymmetry": 0.54}, "P3": {"Vzz_1e21_V_per_m2": -1.88, "asymmetry": 0.66}, "P4": {"Vzz_1e21_V_per_m2": -2.15, "asymmetry": 0.63}, "P5": {"Vzz_1e21_V_per_m2": -2.02, "asymmetry": 0.54}, "P6": {"Vzz_1e21_V_per_m2": -1.84, "asymmetry": 0.38}, "O1": {"Vzz_1e21_V_per_m2": 9.5, "asymmetry": 0.59, "isotope": "17O", "quadrupole_coupling_size_MHz": 5.88, "highest_NQR_line_MHz": 1.66}, "O2": {"Vzz_1e21_V_per_m2": 9.53, "asymmetry": 0.58, "isotope": "17O", "quadrupole_coupling_size_MHz": 5.9, "highest_NQR_line_MHz": 1.67}, "O3": {"Vzz_1e21_V_per_m2": 9.2, "asymmetry": 0.67, "isotope": "17O", "quadrupole_coupling_size_MHz": 5.7, "highest_NQR_line_MHz": 1.59}, "O4": {"Vzz_1e21_V_per_m2": 9.36, "asymmetry": 0.52, "isotope": "17O", "quadrupole_coupling_size_MHz": 5.8, "highest_NQR_line_MHz": 1.66}, "O5": {"Vzz_1e21_V_per_m2": 10.1, "asymmetry": 0.25, "isotope": "17O", "quadrupole_coupling_size_MHz": 6.23, "highest_NQR_line_MHz": 1.85}, "O6": {"Vzz_1e21_V_per_m2": 9.92, "asymmetry": 0.23, "isotope": "17O", "quadrupole_coupling_size_MHz": 6.14, "highest_NQR_line_MHz": 1.82}, "O7": {"Vzz_1e21_V_per_m2": 9.57, "asymmetry": 0.58, "isotope": "17O", "quadrupole_coupling_size_MHz": 5.92, "highest_NQR_line_MHz": 1.68}, "O8": {"Vzz_1e21_V_per_m2": 9.26, "asymmetry": 0.65, "isotope": "17O", "quadrupole_coupling_size_MHz": 5.73, "highest_NQR_line_MHz": 1.61}, "O9": {"Vzz_1e21_V_per_m2": 9.7, "asymmetry": 0.12, "isotope": "17O", "quadrupole_coupling_size_MHz": 6.0, "highest_NQR_line_MHz": 1.79}, "O10": {"Vzz_1e21_V_per_m2": 10.1, "asymmetry": 0.21, "isotope": "17O", "quadrupole_coupling_size_MHz": 6.24, "highest_NQR_line_MHz": 1.86}, "O11": {"Vzz_1e21_V_per_m2": 9.79, "asymmetry": 0.22, "isotope": "17O", "quadrupole_coupling_size_MHz": 6.06, "highest_NQR_line_MHz": 1.8}, "O12": {"Vzz_1e21_V_per_m2": 9.49, "asymmetry": 0.04, "isotope": "17O", "quadrupole_coupling_size_MHz": 5.88, "highest_NQR_line_MHz": 1.76}, "O13": {"Vzz_1e21_V_per_m2": 10.2, "asymmetry": 0.24, "isotope": "17O", "quadrupole_coupling_size_MHz": 6.31, "highest_NQR_line_MHz": 1.87}, "O14": {"Vzz_1e21_V_per_m2": 9.85, "asymmetry": 0.06, "isotope": "17O", "quadrupole_coupling_size_MHz": 6.1, "highest_NQR_line_MHz": 1.83}, "O15": {"Vzz_1e21_V_per_m2": 9.6, "asymmetry": 0.05, "isotope": "17O", "quadrupole_coupling_size_MHz": 5.94, "highest_NQR_line_MHz": 1.78}, "O16": {"Vzz_1e21_V_per_m2": 9.73, "asymmetry": 0.06, "isotope": "17O", "quadrupole_coupling_size_MHz": 6.02, "highest_NQR_line_MHz": 1.81}, "O17": {"Vzz_1e21_V_per_m2": 9.5, "asymmetry": 0.58, "isotope": "17O", "quadrupole_coupling_size_MHz": 5.88, "highest_NQR_line_MHz": 1.67}, "O18": {"Vzz_1e21_V_per_m2": 9.41, "asymmetry": 0.53, "isotope": "17O", "quadrupole_coupling_size_MHz": 5.82, "highest_NQR_line_MHz": 1.67}, "O19": {"Vzz_1e21_V_per_m2": 9.54, "asymmetry": 0.06, "isotope": "17O", "quadrupole_coupling_size_MHz": 5.91, "highest_NQR_line_MHz": 1.77}, "O20": {"Vzz_1e21_V_per_m2": 9.67, "asymmetry": 0.12, "isotope": "17O", "quadrupole_coupling_size_MHz": 5.98, "highest_NQR_line_MHz": 1.79}, "O21": {"Vzz_1e21_V_per_m2": 9.33, "asymmetry": 0.48, "isotope": "17O", "quadrupole_coupling_size_MHz": 5.78, "highest_NQR_line_MHz": 1.66}, "O22": {"Vzz_1e21_V_per_m2": 9.51, "asymmetry": 0.59, "isotope": "17O", "quadrupole_coupling_size_MHz": 5.89, "highest_NQR_line_MHz": 1.67}, "O23": {"Vzz_1e21_V_per_m2": 9.41, "asymmetry": 0.51, "isotope": "17O", "quadrupole_coupling_size_MHz": 5.82, "highest_NQR_line_MHz": 1.67}, "O24": {"Vzz_1e21_V_per_m2": 9.23, "asymmetry": 0.64, "isotope": "17O", "quadrupole_coupling_size_MHz": 5.71, "highest_NQR_line_MHz": 1.6}}}, "structure": {"cell": {"a": 8.528, "b": 8.539, "c": 8.549, "alpha": 90.21, "beta": 119.85, "gamma": 119.78}, "sites": [["Mn", "1a", 0, 0, 0], ["Mn", "1a", 0.0016, 0.4973, 0.4994], ["Ti", "1a", 0.7079, 0.6437, 0.3533], ["V", "1a", 0.2806, 0.8566, 0.1385], ["V", "1a", 0.2888, 0.3513, 0.6439], ["V", "1a", 0.7183, 0.1416, 0.8586], ["P", "1a", 0.2072, 0.457, 0.2518], ["P", "1a", 0.2088, 0.9561, 0.4589], ["P", "1a", 0.4956, 0.7473, 0.9546], ["P", "1a", 0.5, 0.249, 0.0397], ["P", "1a", 0.7892, 0.0424, 0.5388], ["P", "1a", 0.7901, 0.5375, 0.7484], ["O", "1a", 0.0203, 0.7607, 0.4346], ["O", "1a", 0.0377, 0.2635, 0.0903], ["O", "1a", 0.1778, 0.4317, 0.4175], ["O", "1a", 0.1778, 0.9475, 0.2649], ["O", "1a", 0.1851, 0.1163, 0.503], ["O", "1a", 0.1859, 0.6162, 0.1993], ["O", "1a", 0.3142, 0.0879, 0.0475], ["O", "1a", 0.325, 0.5815, 0.7611], ["O", "1a", 0.3695, 0.8039, 0.9874], ["O", "1a", 0.3867, 0.3174, 0.8799], ["O", "1a", 0.4219, 0.9902, 0.6167], ["O", "1a", 0.4348, 0.5046, 0.3175], ["O", "1a", 0.5633, 0.4928, 0.6814], ["O", "1a", 0.577, 0.0112, 0.379], ["O", "1a", 0.6089, 0.6821, 0.1168], ["O", "1a", 0.6247, 0.1915, 0.0066], ["O", "1a", 0.6736, 0.4136, 0.2347], ["O", "1a", 0.6803, 0.91, 0.9466], ["O", "1a", 0.8077, 0.8804, 0.4925], ["O", "1a", 0.8163, 0.3817, 0.8085], ["O", "1a", 0.8196, 0.0517, 0.7323], ["O", "1a", 0.822, 0.5594, 0.5843], ["O", "1a", 0.9619, 0.7318, 0.9108], ["O", "1a", 0.9801, 0.2366, 0.5646]], "relaxed_in": "r²SCAN+U (U = 1.7 eV on Mn, 1.4 eV on Ti and 1 eV on V)", "starting_structure": "a calculated one from the Materials Project"}, "ground_state": {"method": "r²SCAN+U", "program": "dft", "energy_above_hull_meV_per_atom": 5, "magnetic_order": "antiferromagnetic", "kind_of_order_is_decided_in_this_method": false}, "notes_on_the_results": {"notes": ["By Löwdin's projections, V1's d orbitals hold 3.15 electrons, and dxy + dx²−y² − (dxz + dyz)/2 − dz² is −0.51, with z along the axis of Vzz; V2's d orbitals hold 3.07 electrons, and dxy + dx²−y² − (dxz + dyz)/2 − dz² is −0.61, with z along the axis of Vzz; V3's d orbitals hold 3.16 electrons, and dxy + dx²−y² − (dxz + dyz)/2 − dz² is +0.47, with z along the axis of Vzz. These counts move charge from anions to cations, so they compare only between sites with like neighbours, and to about 0.03 electron. A positive imbalance makes Vzz more positive, but uneven p orbitals, which aren't counted, often outweigh it.", "Where the asymmetry is near 1, Vzz's sign and axis say little.", "The remaining notes are on the crystal's structure and ground state.", "The crystal's structure is within 0.1 Å of space group R3.", "The crystal's relaxation began in space group R3 with 36 atoms in the primitive cell, and didn't keep that symmetry.", "The magnetic order is undecided, since the lowest states are too close to rank with confidence.", "The electrons with a U may settle in several states, and this is the lowest that a search found in this cell."]}, "run_times": {"this_property": ["r²SCAN+U single point with electric field gradients (72 atoms, 72 k-points, spin-polarised): 38 min on 16 vCPUs (AMD EPYC).", "r²SCAN+U single point (72 atoms, 72 k-points, spin-polarised): 15 min on 32 vCPUs (AMD EPYC).", "Together these used 18 vCPU-hours."]}}